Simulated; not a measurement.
{"formula": "AgAlTeSe", "space_group": "I2_12_12_1", "property": "point defect", "of": {"defect": "Te vacancy"}, "method": {"name": "r²SCAN+rVV10 supercell at one k-point, searched from several starting structures in PBEsol, corrected for its size, and set against HSE06's band edges", "program": "VASP 6.6.1, with our DFT code for the band edges and the permittivity, and pydefect 0.10.1 for the correction", "known_error": "Seven anion vacancies' levels were 0.6 eV from measured ones on average; formation energies were 0.5 eV off for Schottky and Frenkel pairs, nearly all in halides, and a like calculation of neutral oxygen vacancies was 0.8 eV off."}, "notes": ["Charges from +2 to −4 were calculated, in a supercell of 48 atoms whose images lie 11.4 Å apart. There, at one mean-value k-point, away from Γ, VASP relaxed 22 defect structures with PBEsol, and then, with r²SCAN+rVV10, the best at each charge that the defect held. A relaxation stops, often at its first step in the second functional, once it is predicted to gain under 4 meV more in the first or 8 meV in the second, and that gain is counted. One that runs out of steps may have up to 50 meV left. The size correction (after Kumagai and Oba) uses a static permittivity of 8.8 to 9.2 by axis.", "The remaining notes are on the crystal's structure and ground state.", "r²SCAN+rVV10 puts Cu's and Ag's filled d levels too high, so such a compound's gap is typically 0.6 to 1.1 eV too narrow, and can close.", "With spin–orbit coupling a gap in r²SCAN+rVV10 is usually too narrow, so it needn't be nearer the real one than the gap without."], "caution": "Some of these results are doubtful; see the notes after them.", "structure": {"cell": {"a": 6.078, "b": 6.281, "c": 11.382}, "sites": [["Ag", "4c", 0, 0.25, 0.1107], ["Al", "4c", 0, 0.25, 0.6164], ["Te", "4a", 0.7328, 0, 0.25], ["Se", "4b", 0.25, 0.9593, 0]], "relaxed_in": "r²SCAN+rVV10", "starting_structure": "a calculated one, made by putting other elements into a structure from the Materials Project or the Crystallography Open Database and relaxing it with the learned potential PET-OMat"}, "values": {"host_band_gap_eV": 2.07, "stable_charges": [2, 0, -2], "further_charges_may_be_stable": true, "transition_levels": [{"charges": "+2/0", "above_valence_band_eV": 0.51, "below_conduction_band_eV": 1.56}, {"charges": "0/-2", "above_valence_band_eV": 1.42, "below_conduction_band_eV": 0.65}], "formation_energy_with_fermi_level_at_valence_band_top_eV": {"+2": 1.29, "+1": 2.45, "0": 2.31, "-1": 3.73, "-2": 5.14}, "formation_energy_with_fermi_level_in_mid_gap_eV": 2.31, "growth_for_these_energies": {"favours_the_defect": "most", "chemical_potentials_from_elements_at_0_K_eV": {"Te": -0.25}, "in_equilibrium_with": ["the phases into which the crystal would decompose, in its place", "elemental Ag", "solid Ag₂Te from our own calculations"]}, "opposite_growth": {"chemical_potentials_from_elements_at_0_K_eV": {"Te": 0.0}, "in_equilibrium_with": ["the phases into which the crystal would decompose, in its place", "elemental Te"], "adds_to_formation_energy_eV": 0.25}, "capture_of_a_carrier": {"charge_before": -2, "captures": "hole", "zero_phonon_line_eV": 1.41, "relaxation_energy_eV": 0.46, "mean_phonon_energy_meV": null, "huang_rhys_factor": null, "classical_barrier_to_nonradiative_capture_eV": null, "emission_peak_if_radiative_eV": 0.94, "emission_width_at_300_K_eV": 0.37}}, "ground_state": {"method": "r²SCAN+rVV10", "program": "our DFT code", "energy_above_hull_meV_per_atom": 27, "magnetic_order": "none"}, "notes_on_the_results": {"notes": ["Aligned by the mean electrostatic potential, HSE06's valence-band top lies 0.36 eV below r²SCAN+rVV10's, and its conduction-band bottom 0.14 eV above r²SCAN+rVV10's, whose gap is 1.57 eV with the supercell's settings. These values leave out spin–orbit coupling, which narrows the ground state's gap by 0.14 eV. Unless it is said below, a deep level stays put while those edges move, so its depth changes by that edge's shift.", "The level (+2/0) takes more than one electron at once (negative U), and there the charge +1 lies 0.65 eV higher. The level (0/−2) takes more than one electron at once, but there the charge −1 lies 0.01 eV higher, so near that a negative U isn't shown.", "At a charge of +2, one Al atom nearby moves 1.0 Å away from the site, and then has 2 Se at 2.34 Å, 1 Te at 2.56 Å and 1 Ag at 2.82 Å, while one other Al atom moves 0.8 Å away from the site. At a charge of 0, one Ag atom nearby moves 1.4 Å towards the site, and then has 1 Ag at 2.70 Å, 2 Al at 2.89 Å, 2 Se at 3.04 Å and 1 Te at 3.27 Å, while one other Ag atom moves 1.2 Å towards the site. At a charge of −2, one Ag atom nearby moves 2.4 Å, into the empty site, and then has 2 Al at 2.55 Å and 2 Ag at 2.67 Å, while 2 other Ag atoms move 1.4 to 2.0 Å.", "These energies put the crystal 27 meV per atom above its competing phases of other formulas, which is within the functional's error, so it is taken as level with them, which narrows the chemical potentials' range or fixes them.", "At a charge of −2 the defect can capture a hole from the valence-band top, which frees 1.41 eV. The atoms then rearrange, by 21.6 amu^½ Å in mass-weighted distance, and give 0.46 eV to phonons, so the emission peaks at 0.94 eV. Of that relaxation, 0.04 eV is the correction for the cell's size, mostly for the ions' polarisation beyond it. The motion and its forces are only those within the cell. An atom moves by 1.5 Å or more, so that distance is too long if a like site lies nearer. By the forces that set off that motion, the phonons' mean energy is 15 meV, and so the Huang–Rhys factor is 31. That makes the band 0.19 eV wide at half its height in the cold, and 0.37 eV at 300 K. The two states' parabolas cross 0.48 eV up, which is the classical barrier to capture without light. Any error in HSE06's gap passes into these energies. This capture is at the level (−1/−2), 1.41 eV above the valence-band top and 0.66 eV below the conduction-band bottom. That isn't among the levels above, since the state at a charge of −1 misses being stable by 0.01 eV where it comes nearest. In that state, with one unpaired electron and 57% of the atoms' spin on two Ag, two Al and one Se, one Ag atom nearby moves 1.9 Å towards the site, and then has 2 Al at 2.58 to 2.81 Å and 2 Ag at 2.76 to 3.25 Å, while one other Ag atom moves 1.4 Å towards the site. One pair of parabolas doesn't describe so long a move, so the phonons' energy, the Huang–Rhys factor and the barrier can't be trusted. In our tests in GaN, this method's emission peaks were 0.15 to 0.9 eV too low.", "With the Fermi level at the valence-band top, the formation energy is 8.53 eV at a charge of −3 and 11.68 eV at −4. By these runs those charges are never stable, and in a larger cell the defect may not keep them.", "At a charge of −2 it has in effect become Ag on Te's site beside a vacancy of Ag. No barrier to that change was calculated, so a plain vacancy may persist, with other levels. Only the nearest neighbours are listed, so longer bonds may be left out."]}, "run_times": {"this_property": ["Our DFT code, r²SCAN single point, 2 runs (8 atoms): 12 s (48 k-points) and 19 s (180 k-points) on 4 vCPUs (AMD EPYC).", "Our DFT code, r²SCAN single point with band energies, 2 runs (8 atoms, 48 k-points): 9 s (bands at 4 k-points) and 21 s (bands at 76 k-points) on 4 vCPUs (AMD EPYC).", "Our DFT code, HSE06 single point with band energies (8 atoms, 48 k-points, bands at 2 k-points): 57 s on 16 vCPUs (AMD EPYC).", "Our DFT code, r²SCAN single point with band energies (8 atoms, 5×5×5 k-mesh, bands at 4 k-points): 12 s on 4 vCPUs (AMD EPYC).", "Our DFT code, r²SCAN DFPT Γ-point phonons, permittivity and Born charges with their ground state (8 atoms, 72 k-points, 6×6×6 k-mesh for the density and further k-points of its own for the field's response): 56 s on 16 vCPUs (AMD EPYC).", "pydefect, finite-size charge corrections, 25 runs: 2 to 4 s each on 4 vCPUs, summing to 72 s.", "Its runs, timed or not, include those on the perfect crystal, and any on an element, but not those behind its hull of competing phases."]}}